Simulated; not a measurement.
{"series": "Wet etching of GeH(GeH₃)F–H, with 3 further water molecules", "what_changes": "the etchant", "about": "These values are gathered from the members' own records, and the series may have further members that aren't given here. A pair of members is compared in the methods that have both. The methods disagree on it if two put it in opposite orders, each by more than any stated margin, and it's otherwise too close to tell if one is within that margin. Signs are counted likewise. A percentage is null where the mean size is within the margin. Agreement between methods doesn't show that they're right.", "quantities": [{"quantity": "the free-energy barrier at 25 °C, in kJ/mol, as the largest rise from the separate reactants, their complex or an intermediate", "methods_and_checks": ["Each cluster is a free molecule, whose name gives the bond that breaks after a dash, or as atoms 1 and 2 of its SMILES, and one step's rate isn't a film's etch rate. The functionals' values are def2-TZVPD single points by PySCF 2.15.1, in SMD water unless another continuum is named, on B3LYP-D4's structures, which a learned potential proposed, and with B3LYP-D4's vibrations. Any CCSD(T) is Psi4 1.11's DLPNO, with MP2's correction to the basis limit and ωB97M-V's solvation. The separate reactants are the cluster alone, and the etchant with its waters, each at 1 mol/L but for water, which is pure. Every method's barrier is along the path whose top is the lowest found by ωB97M-V, though it may start from a minimum beside that path, and every method's highest free energy is on that same path, which needn't be the lowest by the other methods. These calculations missed their check against measurements. ωB97M-V's barriers are 13 kJ/mol (17%) off on average for molecules in water, and order 49 of 53 clearly different pairs rightly, but its differences are about as far off as the measured ones are large. Against films' etch rates it's 27 kJ/mol (30%) off for Si, Ge and their compounds, and 44 (54%) too low for metals' oxides. It orders only 24 of 35 clear pairs of films rightly, and wrongly makes nitride faster than silica in dilute HF, and Ge slower than Si in H₂O₂.", {"for": ["OH⁻"], "about": "Water's own path also runs in such a bath, so a barrier above water's doesn't mean that this etchant slows the step."}, {"for": ["H₂O₂, as an oxidant", "HO₂⁻, as an oxidant", "peracetic acid, as an oxidant"], "about": "In our oxidations by peroxides, ωB97M-V is on average 14 kJ/mol (about 12% of the barrier) above CCSD(T) at 100 highest saddles whose O–O is over 1.7 Å, by up to 49, but on average level with it at 292 shorter ones. So a barrier with a long O–O is probably too high, and its choice between two mechanisms with unlike O–O lengths is unreliable."}, {"for": ["H₂O₂, as an oxidant", "HO₂⁻, as an oxidant", "peracetic acid, as an oxidant"], "about": "The products' complex is the lowest oxidised form that was found, which may lie further steps beyond the last saddle."}], "members": [{"member": "water", "note": "Associative.", "ωB97M-V": 142.3, "PBE0-D3(BJ)": 128.3, "r²SCAN-D4": 114.7, "LC-ωPBE-D3(BJ)": 140.1, "ωB97M-V in C-PCM": 150.0}, {"member": "OH⁻", "note": "Associative. Its record lists a doubt.", "ωB97M-V": 97.3, "PBE0-D3(BJ)": 94.3, "r²SCAN-D4": 89.9, "LC-ωPBE-D3(BJ)": 102.7, "ωB97M-V in C-PCM": 99.4}, {"member": "HF", "note": "Associative.", "ωB97M-V": 126.5, "PBE0-D3(BJ)": 118.8, "r²SCAN-D4": 105.3, "LC-ωPBE-D3(BJ)": 130.6, "ωB97M-V in C-PCM": 134.7}, {"member": "HF₂⁻", "note": "Direct.", "ωB97M-V": 131.4, "PBE0-D3(BJ)": 130.9, "r²SCAN-D4": 114.1, "LC-ωPBE-D3(BJ)": 138.6, "ωB97M-V in C-PCM": 135.0}, {"member": "H₂O₂, as an oxidant", "note": "Oxidation in several steps.", "ωB97M-V": 144.0, "PBE0-D3(BJ)": 130.3, "r²SCAN-D4": 101.1, "LC-ωPBE-D3(BJ)": 163.8, "ωB97M-V in C-PCM": 153.7}, {"member": "HO₂⁻, as an oxidant", "note": "Oxidation in several steps.", "ωB97M-V": 121.6, "PBE0-D3(BJ)": 105.4, "r²SCAN-D4": 67.9, "LC-ωPBE-D3(BJ)": 150.3, "ωB97M-V in C-PCM": 119.8}, {"member": "peracetic acid, as an oxidant", "note": "Oxidation in several steps. Its record lists a doubt.", "ωB97M-V": 133.4, "PBE0-D3(BJ)": 105.5, "r²SCAN-D4": 65.9, "LC-ωPBE-D3(BJ)": 156.2, "ωB97M-V in C-PCM": 135.5}], "agreement": {"margin": 4.0, "all methods": {"on_each_member's_sign": {"agree": 7, "disagree": 0}, "on_each_pair's_order": {"agree": 7, "disagree": 11, "too_close_to_tell": 3}}, "PBE0-D3(BJ) against ωB97M-V": {"on_each_member's_sign": {"agree": 7, "disagree": 0}, "on_each_pair's_order": {"agree": 15, "disagree": 1, "too_close_to_tell": 5}, "mean_difference": -11.9, "mean_absolute_difference_as_percent_of_the_mean_size": 9.3, "mean_absolute_difference_in_changes_between_members_as_percent_of_their_mean_size": 61.0}, "r²SCAN-D4 against ωB97M-V": {"on_each_member's_sign": {"agree": 7, "disagree": 0}, "on_each_pair's_order": {"agree": 12, "disagree": 5, "too_close_to_tell": 4}, "mean_difference": -33.9, "mean_absolute_difference_as_percent_of_the_mean_size": 26.5, "mean_absolute_difference_in_changes_between_members_as_percent_of_their_mean_size": 145.9}, "LC-ωPBE-D3(BJ) against ωB97M-V": {"on_each_member's_sign": {"agree": 7, "disagree": 0}, "on_each_pair's_order": {"agree": 14, "disagree": 4, "too_close_to_tell": 3}, "mean_difference": 12.3, "mean_absolute_difference_as_percent_of_the_mean_size": 10.1, "mean_absolute_difference_in_changes_between_members_as_percent_of_their_mean_size": 76.7}, "ωB97M-V in C-PCM against ωB97M-V": {"on_each_member's_sign": {"agree": 7, "disagree": 0}, "on_each_pair's_order": {"agree": 17, "disagree": 0, "too_close_to_tell": 4}, "mean_difference": 4.51, "mean_absolute_difference_as_percent_of_the_mean_size": 3.9, "mean_absolute_difference_in_changes_between_members_as_percent_of_their_mean_size": 27.8}}}, {"quantity": "the path's highest free energy above the separate reactants at 25 °C, in kJ/mol", "methods_and_checks": ["Each cluster is a free molecule, whose name gives the bond that breaks after a dash, or as atoms 1 and 2 of its SMILES, and one step's rate isn't a film's etch rate. The functionals' values are def2-TZVPD single points by PySCF 2.15.1, in SMD water unless another continuum is named, on B3LYP-D4's structures, which a learned potential proposed, and with B3LYP-D4's vibrations. Any CCSD(T) is Psi4 1.11's DLPNO, with MP2's correction to the basis limit and ωB97M-V's solvation. The separate reactants are the cluster alone, and the etchant with its waters, each at 1 mol/L but for water, which is pure. Every method's barrier is along the path whose top is the lowest found by ωB97M-V, though it may start from a minimum beside that path, and every method's highest free energy is on that same path, which needn't be the lowest by the other methods. These calculations missed their check against measurements. ωB97M-V's barriers are 13 kJ/mol (17%) off on average for molecules in water, and order 49 of 53 clearly different pairs rightly, but its differences are about as far off as the measured ones are large. Against films' etch rates it's 27 kJ/mol (30%) off for Si, Ge and their compounds, and 44 (54%) too low for metals' oxides. It orders only 24 of 35 clear pairs of films rightly, and wrongly makes nitride faster than silica in dilute HF, and Ge slower than Si in H₂O₂.", {"for": ["OH⁻"], "about": "Water's own path also runs in such a bath, so a barrier above water's doesn't mean that this etchant slows the step."}, {"for": ["H₂O₂, as an oxidant", "HO₂⁻, as an oxidant", "peracetic acid, as an oxidant"], "about": "In our oxidations by peroxides, ωB97M-V is on average 14 kJ/mol (about 12% of the barrier) above CCSD(T) at 100 highest saddles whose O–O is over 1.7 Å, by up to 49, but on average level with it at 292 shorter ones. So a barrier with a long O–O is probably too high, and its choice between two mechanisms with unlike O–O lengths is unreliable."}, {"for": ["H₂O₂, as an oxidant", "HO₂⁻, as an oxidant", "peracetic acid, as an oxidant"], "about": "The products' complex is the lowest oxidised form that was found, which may lie further steps beyond the last saddle."}], "members": [{"member": "water", "ωB97M-V": 142.3, "PBE0-D3(BJ)": 128.3, "r²SCAN-D4": 114.7, "LC-ωPBE-D3(BJ)": 140.1, "ωB97M-V in C-PCM": 150.0}, {"member": "OH⁻", "ωB97M-V": 94.6, "PBE0-D3(BJ)": 94.3, "r²SCAN-D4": 87.7, "LC-ωPBE-D3(BJ)": 102.7, "ωB97M-V in C-PCM": 87.3}, {"member": "HF", "ωB97M-V": 126.5, "PBE0-D3(BJ)": 118.8, "r²SCAN-D4": 105.3, "LC-ωPBE-D3(BJ)": 130.6, "ωB97M-V in C-PCM": 134.7}, {"member": "HF₂⁻", "ωB97M-V": 131.4, "PBE0-D3(BJ)": 130.9, "r²SCAN-D4": 114.1, "LC-ωPBE-D3(BJ)": 138.6, "ωB97M-V in C-PCM": 135.0}, {"member": "H₂O₂, as an oxidant", "ωB97M-V": 144.0, "PBE0-D3(BJ)": 130.3, "r²SCAN-D4": 101.1, "LC-ωPBE-D3(BJ)": 163.8, "ωB97M-V in C-PCM": 153.7}, {"member": "HO₂⁻, as an oxidant", "ωB97M-V": 121.6, "PBE0-D3(BJ)": 105.4, "r²SCAN-D4": 66.6, "LC-ωPBE-D3(BJ)": 150.3, "ωB97M-V in C-PCM": 112.5}, {"member": "peracetic acid, as an oxidant", "ωB97M-V": 133.4, "PBE0-D3(BJ)": 105.5, "r²SCAN-D4": 65.9, "LC-ωPBE-D3(BJ)": 156.2, "ωB97M-V in C-PCM": 135.5}], "agreement": {"margin": 4.0, "all methods": {"on_each_member's_sign": {"agree": 7, "disagree": 0}, "on_each_pair's_order": {"agree": 7, "disagree": 11, "too_close_to_tell": 3}}, "PBE0-D3(BJ) against ωB97M-V": {"on_each_member's_sign": {"agree": 7, "disagree": 0}, "on_each_pair's_order": {"agree": 15, "disagree": 1, "too_close_to_tell": 5}, "mean_difference": -11.5, "mean_absolute_difference_as_percent_of_the_mean_size": 9.0, "mean_absolute_difference_in_changes_between_members_as_percent_of_their_mean_size": 61.3}, "r²SCAN-D4 against ωB97M-V": {"on_each_member's_sign": {"agree": 7, "disagree": 0}, "on_each_pair's_order": {"agree": 12, "disagree": 5, "too_close_to_tell": 4}, "mean_difference": -34.1, "mean_absolute_difference_as_percent_of_the_mean_size": 26.7, "mean_absolute_difference_in_changes_between_members_as_percent_of_their_mean_size": 141.9}, "LC-ωPBE-D3(BJ) against ωB97M-V": {"on_each_member's_sign": {"agree": 7, "disagree": 0}, "on_each_pair's_order": {"agree": 14, "disagree": 4, "too_close_to_tell": 3}, "mean_difference": 12.6, "mean_absolute_difference_as_percent_of_the_mean_size": 10.4, "mean_absolute_difference_in_changes_between_members_as_percent_of_their_mean_size": 72.6}, "ωB97M-V in C-PCM against ωB97M-V": {"on_each_member's_sign": {"agree": 7, "disagree": 0}, "on_each_pair's_order": {"agree": 17, "disagree": 0, "too_close_to_tell": 4}, "mean_difference": 2.13, "mean_absolute_difference_as_percent_of_the_mean_size": 5.3, "mean_absolute_difference_in_changes_between_members_as_percent_of_their_mean_size": 47.3}}}, {"quantity": "the free energy of the whole reaction with the neutral reagent, between separate molecules with no explicit water at 25 °C, in kJ/mol", "methods_and_checks": ["Each cluster is a free molecule, whose name gives the bond that breaks after a dash, or as atoms 1 and 2 of its SMILES, and one step's rate isn't a film's etch rate. The functionals' values are def2-TZVPD single points by PySCF 2.15.1, in SMD water unless another continuum is named, on B3LYP-D4's structures, which a learned potential proposed, and with B3LYP-D4's vibrations. Any CCSD(T) is Psi4 1.11's DLPNO, with MP2's correction to the basis limit and ωB97M-V's solvation. The separate reactants are the cluster alone, and the etchant with its waters, each at 1 mol/L but for water, which is pure.", "Against eight measured equilibria, ωB97M-V's net reactions are 28 kJ/mol (109%) too favourable for the four in which HF replaces a borate's OH, and 6 (47%) off on average for the rest.", {"for": ["HF"], "about": "Against the NBS tables (Wagman et al., J. Phys. Chem. Ref. Data 11, Suppl. 2, 1982), ωB97M-V in SMD hydrates a lone HF 14 kJ/mol (43%) too weakly, and a water 4 kJ/mol (16%) too strongly, which by itself makes the side with HF too high."}], "members": [{"member": "water", "ωB97M-V": -18.3, "PBE0-D3(BJ)": -12.8, "r²SCAN-D4": -24.6, "LC-ωPBE-D3(BJ)": -14.3, "CCSD(T)": -15.7, "ωB97M-V in C-PCM": -21.3}, {"member": "HF", "ωB97M-V": -44.1, "PBE0-D3(BJ)": -36.1, "r²SCAN-D4": -50.6, "LC-ωPBE-D3(BJ)": -38.7, "CCSD(T)": -37.2, "ωB97M-V in C-PCM": -42.2}, {"member": "H₂O₂, as an oxidant", "ωB97M-V": -375.8, "PBE0-D3(BJ)": -371.1, "r²SCAN-D4": -373.8, "LC-ωPBE-D3(BJ)": -376.3, "CCSD(T)": -386.0, "ωB97M-V in C-PCM": -368.8}, {"member": "peracetic acid, as an oxidant", "ωB97M-V": -379.2, "PBE0-D3(BJ)": -372.1, "r²SCAN-D4": -367.6, "LC-ωPBE-D3(BJ)": -380.7, "CCSD(T)": -386.6, "ωB97M-V in C-PCM": -370.3}], "agreement": {"margin": 4.0, "all methods": {"on_each_member's_sign": {"agree": 4, "disagree": 0}, "on_each_pair's_order": {"agree": 5, "disagree": 1}}, "PBE0-D3(BJ) against ωB97M-V": {"on_each_member's_sign": {"agree": 4, "disagree": 0}, "on_each_pair's_order": {"agree": 5, "disagree": 0, "too_close_to_tell": 1}, "mean_difference": 6.32, "mean_absolute_difference_as_percent_of_the_mean_size": 3.1, "mean_absolute_difference_in_changes_between_members_as_percent_of_their_mean_size": 0.8}, "r²SCAN-D4 against ωB97M-V": {"on_each_member's_sign": {"agree": 4, "disagree": 0}, "on_each_pair's_order": {"agree": 5, "disagree": 0, "too_close_to_tell": 1}, "mean_difference": 0.2, "mean_absolute_difference_as_percent_of_the_mean_size": 3.2, "mean_absolute_difference_in_changes_between_members_as_percent_of_their_mean_size": 4.4}, "LC-ωPBE-D3(BJ) against ωB97M-V": {"on_each_member's_sign": {"agree": 4, "disagree": 0}, "on_each_pair's_order": {"agree": 5, "disagree": 0, "too_close_to_tell": 1}, "mean_difference": 1.85, "mean_absolute_difference_as_percent_of_the_mean_size": 1.4, "mean_absolute_difference_in_changes_between_members_as_percent_of_their_mean_size": 1.8}, "CCSD(T) against ωB97M-V": {"on_each_member's_sign": {"agree": 4, "disagree": 0}, "on_each_pair's_order": {"agree": 5, "disagree": 0, "too_close_to_tell": 1}, "mean_difference": -2.03, "mean_absolute_difference_as_percent_of_the_mean_size": 3.3, "mean_absolute_difference_in_changes_between_members_as_percent_of_their_mean_size": 4.3}, "ωB97M-V in C-PCM against ωB97M-V": {"on_each_member's_sign": {"agree": 4, "disagree": 0}, "on_each_pair's_order": {"agree": 5, "disagree": 0, "too_close_to_tell": 1}, "mean_difference": 3.7, "mean_absolute_difference_as_percent_of_the_mean_size": 2.5, "mean_absolute_difference_in_changes_between_members_as_percent_of_their_mean_size": 2.9}}}]}